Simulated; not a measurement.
{"material": "amorphous Nb₀.₇B₀.₃O₂.₂ on Si", "family": "amorphous insulators on silicon, germanium and other cubic channels", "design": {"channel": "Si", "host": "Nb", "guest": "B", "share": 0.3, "nitrogen": 0}, "what": "band alignment of amorphous Nb₀.₇B₀.₃O₂.₂ and Si(001), as the mean of 10 stacks", "method": "A stack is periodic, with two abrupt interfaces on Si(001), and has no native oxide, interlayer, hydrogen or fixed charge. The insulator has just enough extra anions to take the electrons of the faces' cut bonds. The insulator was melted and quenched between the faces by the learned potential PET-MAD, with every mass set to 25 u, under restraints that keep the channel whole, its back bonds free of anions, the anions apart and the film unpolarised. Then r²SCAN relaxed it for up to about eight steps at one k-point, with the channel's inner planes held, and lined up the two sides by the potentials at their atoms. The insulator's edges are medians over 6 cells of the glass alone, which PET-MAD quenched and r²SCAN relaxed. They are from PBE0 with 1/ε∞ of exact exchange, in one snapshot of PET-MAD's zero-point and 300 K vibrations. The channel's edges are HSE06's at r²SCAN's lattice, with the valence edge raised as spin–orbit coupling raises r²SCAN's. The code is our DFT code, but for the channel's lattice and spin–orbit shift and the glass's ε∞, which are VASP's. The optical permittivity is from r²SCAN in VASP.", "check_against_measurements": {"summary": "This method failed its check, against internal photoemission from one group on 12 channels and photoemission from seven groups on silicon. Between channels, a change in the insulator's conduction edge over the channel's valence edge was 0.68 eV off (root mean square), where 0.5 was allowed and predicting no change gives 0.70. A change of insulator was 0.69 eV off for electrons, against 0.64, and 0.87 for holes, against 0.92. Without silica, both were about twice as far off as predicting no change. Against internal photoemission, the conduction edges of insulators other than silica lay 0.5 eV too low on silicon, on average, and 0.5 eV too high on germanium. Barriers for holes were 0.7 eV too high on average, and Al₂O₃'s and HfO₂'s on silicon 0.9 to 2.3 eV too high. Nine of the alloy channels weren't compared, SiGe among them. The channel's gap, which the barrier for electrons subtracts, is unchecked, as are the density, the permittivity and the bonds.", "properties": {}}, "caveats": ["The potential feels no long-range field, and it sets where the ions near the interface end up, and so the interface's dipole. Melting eight pairs again in r²SCAN moved their mean barriers by up to 0.7 eV, and the standard errors leave that out.", "A stack has a gap if r²SCAN gives it over 0.3 eV at its one k-point. The others are averaged in, and the mean is unsound if they are the majority.", "By our own rule, a cell is partly crystallised if its cations' strongest Bragg peak is over half a perfect crystal's. Glassy ones have 0.15 to 0.4 of it, and some lie between.", "The hybrid's gaps of these glasses can miss those of real films by about 2 eV either way. Silica's is 9.9 eV against a measured 8.9 (Afanas'ev and Stesmans, 2000)."], "percent_of_stacks_with_a_gap": 40.0, "channel_gap_ev": 1.117, "values": {"electron_barrier_ev": null, "hole_barrier_ev": null, "insulator_gap_ev": 5.45}, "standard_errors_of_sampling": {"electron_barrier_ev": 0.102, "hole_barrier_ev": 0.096, "insulator_gap_ev": 0.136}, "standard_deviation_between_stacks_ev": 0.156, "with_the_glass_edges_from": {"r2scan": {"electron_barrier_ev": null, "hole_barrier_ev": null}, "hse06": {"electron_barrier_ev": null, "hole_barrier_ev": null}, "dielectric_dependent_pbe0_at_rest": {"electron_barrier_ev": null, "hole_barrier_ev": null}}, "partly_crystallised_but_counted_with_the_rest": {"stacks": "0 of 10", "cells_of_the_glass": "0 of 6"}, "definitions": "The barrier for holes is the channel's valence edge less the insulator's, and that for electrons is the insulator's conduction edge less the channel's. By our own rule, the glass's valence edge passes over one filled level for every 20 anions, which in oxides usually puts it 0.2 to 0.7 eV under the highest, and with nitrogen can put it further. Its conduction edge passes over up to as many empty levels that are spread over fewer than ten atoms.", "notes_on_the_results": {"why_null": "Most of this design's stacks have no gap, so charge can cross their interfaces and pin the line-up. The mean barriers are left null, as are those of each stack with no gap."}, "run_times": ["r²SCAN and HSE06 on the channel's crystal in our DFT code (8 atoms): 26 s on 16 vCPUs (Intel Xeon).", "melt, quench and vibrations of the glass with PET-MAD, 6 runs (109 atoms): 901 to 1,886 s each on 4 vCPUs (AMD EPYC, Intel Xeon).", "r²SCAN relaxation of the glass in our DFT code, 6 runs (109 atoms): 312 to 1,096 s each on 16 vCPUs (AMD EPYC, Intel Xeon).", "levels of the glass in our DFT code, once with HSE06 and twice with dielectric-dependent PBE0, 6 runs (109 atoms): 533 to 771 s each on 16 vCPUs (AMD EPYC, Intel Xeon).", "melt and quench of the insulator on the channel with PET-MAD, 10 runs (219 atoms): 747 to 1,270 s each on 16 vCPUs (AMD EPYC, Intel Xeon).", "r²SCAN relaxation of the stack in our DFT code, 10 runs (219 atoms): 192 to 514 s each on 16 vCPUs (Intel Xeon)."]}